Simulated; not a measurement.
{"formula": "Ba5Sr2Ca4", "space_group": "C2/m", "property": "Bader charges", "method": {"name": "r²SCAN, with Bader's analysis of the density", "program": "our DFT code", "known_error": "In our tests on over 100 crystals, our DFT code's and VASP's mean charges of an element differed by 0.01 e in the median, and by about 0.3 e at most, in perchlorates, where our DFT code's match a calculation with all the electrons."}, "notes": ["Sites are numbered by element in the order of the structure's list, and are given only where an element's atoms differ by 0.05 e or more.", "A Bader charge is not an oxidation state: in a salt it's usually smaller, and in an alloy it also counts how the atoms share the space.", "Our own script averages the atoms' charges, and gives any maximum of the density on a bond between two like atoms of a non-metal or metalloid to those atoms."], "caution": "Some of these results are doubtful; see the notes after them.", "structure": {"cell": {"a": 29.327, "b": 4.142, "c": 10.298, "beta": 96.89}, "sites": [["Ba", "2a", 0, 0, 0], ["Ba", "4i", 0.3164, 0, 0.5209], ["Ba", "4i", 0.3637, 0, 0.9309], ["Sr", "4i", 0.0856, 0, 0.698], ["Ca", "4i", 0.2247, 0, 0.8348], ["Ca", "4i", 0.4589, 0, 0.6376]], "relaxed_in": "r²SCAN", "starting_structure": "a calculated one from the Alexandria database"}, "values": {"mean_charges_e": null}, "ground_state": {"method": "r²SCAN", "program": "our DFT code", "energy_above_hull_meV_per_atom": 81, "magnetic_order": "ferrimagnetic"}, "notes_on_the_results": {"notes": ["A run for this analysis departs from the ground state's: a moment differs by 0.23 μB. So one of the two isn't converged, or they are in different states. For that reason its figures, which follow, don't count as the crystal's values.", "Bader charges, in e, as each element's mean: Ba +0.32, Sr +0.53 and Ca −0.62.", "The density has maxima away from the nuclei, whose 0.15 electrons per formula unit belong to no atom.", "Where an element's atoms differ, their charges by site are: Ba1 +0.37, Ba2 +0.28, Ba3 +0.33, Ca1 −0.53 and Ca2 −0.72.", "The atoms' regions have mean volumes, in Å³, of: Ba 54.8, Sr 42.6 and Ca 64.6.", "The remaining notes are on the crystal's structure and ground state.", "DFT often gives a metal weak moments that the real one lacks, so this one's may not be real."]}, "run_times": {"this_property": ["Our DFT code, r²SCAN single point with Bader charges (11 atoms, 192 k-points, spin-polarised): 25 min on 16 vCPUs (AMD EPYC)."]}}